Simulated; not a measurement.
{"formula": "Fe2Rh5Pt", "space_group": "I4/mmm", "property": "magnetic moments under pressure", "method": {"name": "r²SCAN, from cells of slightly less and more volume with the shape and atoms relaxed, at 0 K", "program": "dft", "known_error": "In our tests of r²SCAN on three strongly magnetic metals, the net moment's fall with pressure was within 12% of the measured one in two of them, but three times too small in YFe₂, and in 29 crystals whose d ln m/d ln V was 1 or more, another meta-GGA found no magnetic order in half, and typically differed by a factor of two in the rest."}, "notes": ["The values leave out spin–orbit coupling.", "The remaining notes are on the crystal's structure and ground state.", "r²SCAN puts the magnetic metals Cr, Fe and Co too low in energy beside many of their compounds, so one that has been made can seem unstable, most of all where that element is among its competing phases.", "r²SCAN can give a metal moments that are too large, or that the real one lacks, and can choose the wrong order."], "structure": {"cell": {"a": 5.374, "c": 7.584}, "sites": [["Fe", "4c", 0, 0.5, 0], ["Rh", "2a", 0, 0, 0], ["Rh", "8f", 0.25, 0.25, 0.25], ["Pt", "2b", 0, 0, 0.5]], "relaxed_in": "r²SCAN", "starting_structure": "a calculated one from the Alexandria database"}, "values": {"log_moment_slope_with_log_volume": 0.51, "hydrostatic_bulk_modulus_GPa": 246}, "ground_state": {"method": "r²SCAN", "program": "dft", "energy_above_hull_meV_per_atom": 12, "magnetic_order": "ferromagnetic"}, "notes_on_the_results": {"notes": ["With 2% less and more volume (steps of 0.02 in ln V), and the shape and atoms relaxed, in the same magnetic order, the pressure changes by +5.17 and −4.67 GPa, which is a bulk modulus of 246 GPa. Each 1% of volume changes a by 0.35% and c by 0.31%.", "The integral of the spin density's size, which is 1.16 μB per atom, changes by −0.99% when squeezed and by +1.04% when stretched, so d ln m/d ln V is 0.51. The net moment changes by −0.071 and +0.077 μB per formula unit."]}, "run_times": {"this_property": ["r²SCAN relaxation in a fixed cell, 5 runs (8 atoms, 9×9×9 k-mesh, spin-polarised, 1 step): 9 to 11 s each on 16 vCPUs (AMD EPYC), summing to 52 s."]}}